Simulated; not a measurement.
{"series": "Permittivity and gap: rutile TiO₂ with 4 Mg for Ti and 8 M for Ti in 12 formula units, in the lowest arrangement found, stress-free", "what_changes": "M", "about": "These values are gathered from the members' own records, and the series may have further members that aren't given here. A pair of members is compared in the methods that have both. The methods disagree on it if two put it in opposite orders, each by more than any stated margin, and it's otherwise too close to tell if one is within that margin. Signs are counted likewise. A percentage is null where the mean size is within the margin. Agreement between methods doesn't show that they're right.", "quantities": [{"quantity": "1000 over the mean static permittivity", "methods_and_checks": ["DFT in VASP at 0 K, in small ordered cells, from structures that the learned potential PET-MAD proposed. Each functional has its own relaxations. A ferroelectric cell's permittivity is that of one frozen domain. So a dopant or strain that makes it more polar can lower it here, and yet raise it at room temperature, by bringing the Curie point nearer. No such permittivity has a check against measurements. Of the checks against measurements that bear on such cells, r²SCAN+rVV10 passed 1 and missed 3, as the members' records say. It missed the check of changes with doping and alloying. A doped cell is one arrangement in one shape of cell, either of which can decide the sign of a change. Undoped rutile TiO₂ is much too soft here. Its permittivity in r²SCAN+rVV10 is about 270 along a and 440 along c, against a measured 90 and 167 at room temperature, and 115 and 251 at 4 K (Samara and Peercy). So it probably turns polar too readily with strain or dopants. In PBEsol even the stress-free crystal distorts, by its vibration at (½, ½, ¼), which the real one doesn't."], "members": [{"member": "Sb", "note": "As the cell repeats, its added Sb and Mg atoms form an endless network of sites under 4.7 Å apart.", "r²SCAN+rVV10": 97.4, "PBEsol": 90.0, "LDA": 94.0}, {"member": "Ta", "note": "As the cell repeats, its added Ta and Mg atoms form an endless network of sites under 4.7 Å apart.", "r²SCAN+rVV10": 33.9, "PBEsol": 32.2, "LDA": 34.4}], "agreement": {"margin": 0.8, "all methods": {"on_each_member's_sign": {"agree": 2, "disagree": 0}, "on_each_pair's_order": {"agree": 1, "disagree": 0}}, "PBEsol against r²SCAN+rVV10": {"on_each_member's_sign": {"agree": 2, "disagree": 0}, "on_each_pair's_order": {"agree": 1, "disagree": 0}, "mean_difference": -4.55, "mean_absolute_difference_as_percent_of_the_mean_size": 6.9, "mean_absolute_difference_in_changes_between_members_as_percent_of_their_mean_size": 9.0}, "LDA against r²SCAN+rVV10": {"on_each_member's_sign": {"agree": 2, "disagree": 0}, "on_each_pair's_order": {"agree": 1, "disagree": 0}, "mean_difference": -1.45, "mean_absolute_difference_as_percent_of_the_mean_size": 3.0, "mean_absolute_difference_in_changes_between_members_as_percent_of_their_mean_size": 6.1}}}, {"quantity": "the permittivity between fields of ±1 MV/cm along the most polarisable axis", "methods_and_checks": ["DFT in VASP at 0 K, in small ordered cells, from structures that the learned potential PET-MAD proposed. Each functional has its own relaxations. Of the checks against measurements that bear on such cells, r²SCAN+rVV10 passed none and missed 1, as the members' records say. A doped cell is one arrangement in one shape of cell, either of which can decide the sign of a change."], "members": [{"member": "Sb", "note": "As the cell repeats, its added Sb and Mg atoms form an endless network of sites under 4.7 Å apart.", "r²SCAN+rVV10": 10.9, "PBEsol": 12.0, "LDA": 11.5}, {"member": "Ta", "note": "As the cell repeats, its added Ta and Mg atoms form an endless network of sites under 4.7 Å apart.", "r²SCAN+rVV10": 30.7, "PBEsol": 32.0, "LDA": 30.2}], "agreement": {"margin": 0.9, "all methods": {"on_each_member's_sign": {"agree": 2, "disagree": 0}, "on_each_pair's_order": {"agree": 1, "disagree": 0}}, "PBEsol against r²SCAN+rVV10": {"on_each_member's_sign": {"agree": 2, "disagree": 0}, "on_each_pair's_order": {"agree": 1, "disagree": 0}, "mean_difference": 1.2, "mean_absolute_difference_as_percent_of_the_mean_size": 5.8, "mean_absolute_difference_in_changes_between_members_as_percent_of_their_mean_size": 1.0}, "LDA against r²SCAN+rVV10": {"on_each_member's_sign": {"agree": 2, "disagree": 0}, "on_each_pair's_order": {"agree": 1, "disagree": 0}, "mean_difference": 0.05, "mean_absolute_difference_as_percent_of_the_mean_size": 2.6, "mean_absolute_difference_in_changes_between_members_as_percent_of_their_mean_size": 5.6}}}, {"quantity": "the gap, in eV", "methods_and_checks": ["DFT in VASP at 0 K, in small ordered cells, from structures that the learned potential PET-MAD proposed. Each functional has its own relaxations, but for the hybrids and any G₀W₀, which are on the r²SCAN+rVV10 structures. Of the checks against measurements that bear on such cells, HSE06 passed 1 and missed none, as the members' records say. A doped cell is one arrangement in one shape of cell, either of which can decide the sign of a change."], "members": [{"member": "Sb", "note": "As the cell repeats, its added Sb and Mg atoms form an endless network of sites under 4.7 Å apart.", "r²SCAN+rVV10": 2.11, "PBEsol": 1.25, "LDA": 1.5, "HSE06": 3.25, "dielectric-dependent hybrid": 3.87}, {"member": "Ta", "note": "As the cell repeats, its added Ta and Mg atoms form an endless network of sites under 4.7 Å apart.", "r²SCAN+rVV10": 3.4, "PBEsol": 2.92, "LDA": 2.92, "HSE06": 4.43, "dielectric-dependent hybrid": 4.69}], "agreement": {"margin": 0.02, "all methods": {"on_each_member's_sign": {"agree": 2, "disagree": 0}, "on_each_pair's_order": {"agree": 1, "disagree": 0}}, "PBEsol against r²SCAN+rVV10": {"on_each_member's_sign": {"agree": 2, "disagree": 0}, "on_each_pair's_order": {"agree": 1, "disagree": 0}, "mean_difference": -0.67, "mean_absolute_difference_as_percent_of_the_mean_size": 24.3, "mean_absolute_difference_in_changes_between_members_as_percent_of_their_mean_size": 29.5}, "LDA against r²SCAN+rVV10": {"on_each_member's_sign": {"agree": 2, "disagree": 0}, "on_each_pair's_order": {"agree": 1, "disagree": 0}, "mean_difference": -0.545, "mean_absolute_difference_as_percent_of_the_mean_size": 19.8, "mean_absolute_difference_in_changes_between_members_as_percent_of_their_mean_size": 10.1}, "HSE06 against r²SCAN+rVV10": {"on_each_member's_sign": {"agree": 2, "disagree": 0}, "on_each_pair's_order": {"agree": 1, "disagree": 0}, "mean_difference": 1.08, "mean_absolute_difference_as_percent_of_the_mean_size": 39.4, "mean_absolute_difference_in_changes_between_members_as_percent_of_their_mean_size": 8.5}, "dielectric-dependent hybrid against r²SCAN+rVV10": {"on_each_member's_sign": {"agree": 2, "disagree": 0}, "on_each_pair's_order": {"agree": 1, "disagree": 0}, "mean_difference": 1.53, "mean_absolute_difference_as_percent_of_the_mean_size": 55.4, "mean_absolute_difference_in_changes_between_members_as_percent_of_their_mean_size": 36.4}}}]}